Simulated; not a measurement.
{"formula": "Ag3SbSe2S2", "space_group": "C2", "property": "Seebeck coefficient against doping and temperature", "of": {"carriers": "electrons"}, "method": {"name": "Boltzmann equation at a constant relaxation time, on HSE06's bands with spin–orbit coupling, as our own script fitted them to its levels and r²SCAN's", "program": "The DFT code and BoltzTraP2 26.3.1", "known_error": "In our tests on 16 doped crystals with gaps under 1 eV in r²SCAN, it missed 66 measured coefficients by 20 μV/K in the median, and nine in ten by under 70."}, "notes": ["BoltzTraP2 interpolated the bands from 324 k-points that symmetry leaves distinct, and misses further points near the edges by about 2 meV.", "Each mass is that of one parabolic band with as many electrons and the same conductivity or Seebeck coefficient.", "The values without an axis are for grains of all orientations side by side. In so low a symmetry the axes are the conductivity's principal ones, which are found anew at each doping and temperature.", "While one sign of carrier conducts, the coefficient depends on how the relaxation time changes with energy, and not on its length. The second set of values has scattering in proportion to the density of states, which in doped crystals missed measurements by more, nearly always falling short, and sometimes had the wrong sign.", "Doping only moves the Fermi level in the static crystal's bands, which is crude at 10²¹ per cm³. Phonon drag and polarons are left out, and whether the crystal can be so doped or so heated isn't calculated.", "The remaining notes are on the crystal's structure and ground state.", "r²SCAN+rVV10 puts Cu's and Ag's filled d levels too high, so such a compound's gap is typically 0.6 to 1.1 eV too narrow, and can close."], "caution": "Some of these results are doubtful; see the notes after them.", "values": {"net_doping_per_cm3": [1e+18, 1e+19, 1e+20, 1e+21], "seebeck_coefficient_microvolt_per_K": {"300 K": [-293, -121, -33, null], "600 K": [-385, -198, -69, null], "900 K": [-447, -257, -112, null]}, "seebeck_coefficient_with_scattering_by_density_of_states_microvolt_per_K": {"300 K": [-240, -79, -4, null], "600 K": [-326, -141, -13, null], "900 K": [-378, -187, -33, null]}, "seebeck_coefficient_by_axis_microvolt_per_K": {"best conducting": {"300 K": [-292, -120, -31, null], "600 K": [-383, -195, -64, null], "900 K": [-440, -250, -101, null]}, "second": {"300 K": [-290, -121, -34, null], "600 K": [-385, -198, -70, null], "900 K": [-447, -258, -115, null]}, "third": {"300 K": [-295, -124, -36, null], "600 K": [-390, -203, -74, null], "900 K": [-454, -264, -122, null]}}, "conductivity_over_relaxation_time_1e18_per_ohm_m_s": {"300 K": [0.13, 1.2, 8.3, null], "600 K": [0.11, 1.1, 7.9, null], "900 K": [0.098, 0.94, 7.0, null]}, "conductivity_over_relaxation_time_by_axis_1e18_per_ohm_m_s": {"best conducting": {"300 K": [0.16, 1.5, 9.8, null], "600 K": [0.14, 1.3, 9.2, null], "900 K": [0.12, 1.1, 8.0, null]}, "second": {"300 K": [0.12, 1.1, 7.7, null], "600 K": [0.1, 1.0, 7.3, null], "900 K": [0.09, 0.87, 6.4, null]}, "third": {"300 K": [0.1, 1.0, 7.6, null], "600 K": [0.096, 0.93, 7.2, null], "900 K": [0.086, 0.83, 6.4, null]}}, "undoped_seebeck_coefficient_microvolt_per_K": {"600 K": -437, "900 K": -339}, "undoped_seebeck_coefficient_with_scattering_by_density_of_states_microvolt_per_K": {"600 K": -856, "900 K": -592}, "undoped_seebeck_coefficient_by_axis_microvolt_per_K": {"best conducting": {"600 K": -272, "900 K": -270}, "second": {"600 K": -446, "900 K": -297}, "third": {"600 K": -743, "900 K": -504}}, "undoped_conductivity_over_relaxation_time_1e18_per_ohm_m_s": {"600 K": 9.9e-05, "900 K": 0.0065}, "undoped_conductivity_over_relaxation_time_by_axis_1e18_per_ohm_m_s": {"best conducting": {"600 K": 0.00014, "900 K": 0.0084}, "second": {"600 K": 9e-05, "900 K": 0.0062}, "third": {"600 K": 7.1e-05, "900 K": 0.005}}, "undoped_carriers_of_each_sign_per_cm3": {"600 K": 640000000000000.0, "900 K": 5.2e+16}, "fermi_level_above_the_conduction_band_bottom_eV": {"300 K": [-0.02, 0.07, 0.3, null], "600 K": [-0.1, 0.03, 0.28, null], "900 K": [-0.21, -0.02, 0.24, null]}, "conductivity_mass_in_electron_masses": {"300 K": [0.22, 0.24, 0.34, null], "600 K": [0.25, 0.26, 0.36, null], "900 K": [0.29, 0.3, 0.4, null]}, "seebeck_mass_in_electron_masses": {"300 K": [0.21, 0.21, 0.24, null], "600 K": [0.22, 0.22, 0.25, null], "900 K": [0.23, 0.24, 0.3, null]}, "highest_power_factor_over_relaxation_time_1e10_W_per_m_K2_s": {"300 K": 1.8, "600 K": 6.2, "900 K": 14}, "doping_at_that_power_factor_per_cm3": {"300 K": 8e+18, "600 K": 4e+20, "900 K": 6e+20}, "seebeck_coefficient_at_that_power_factor_microvolt_per_K": {"300 K": -136, "600 K": -59, "900 K": -85}, "with_a_coefficient_of_at_least_100_microvolt_per_K": {"highest_power_factor_over_relaxation_time_1e10_W_per_m_K2_s": {"600 K": 4.6, "900 K": 8.9}, "doping_at_that_power_factor_per_cm3": {"600 K": 2e+19, "900 K": 1e+20}, "seebeck_coefficient_at_that_power_factor_microvolt_per_K": {"600 K": -142, "900 K": -100}}, "gap_of_these_bands_eV": 1.07}, "structure": {"cell": {"a": 12.639, "b": 5.698, "c": 6.149, "beta": 118.61}, "sites": [["Ag", "2a", 0, 0, 0], ["Ag", "4c", 0.2191, 0.3434, 0.2694], ["Sb", "2b", 0, 0.4438, 0.5], ["Se", "4c", 0.1435, 0.169, 0.8354], ["S", "4c", 0.1099, 0.6717, 0.3511]], "relaxed_in": "r²SCAN+rVV10", "starting_structure": "a calculated one from the Open Quantum Materials Database"}, "ground_state": {"method": "r²SCAN+rVV10", "program": "dft", "energy_above_hull_meV_per_atom": 42, "magnetic_order": "none"}, "notes_on_the_results": {"notes": ["The bands are r²SCAN's, corrected by a fit to HSE06's own levels at 40 k-points. Near the edges the fit misses a point that is left out of it by about 5 meV, on average.", "The bands have a gap of 1.07 eV, against a gap of 0.56 eV in r²SCAN with spin–orbit coupling.", "Within 0.3 eV of their bottom, the conduction bands have minima at Γ (one valley).", "The undoped values hang on the gap, and the coefficient above all on the assumption that electrons and holes have the same relaxation time. At 600 and 900 K they hold only for a perfect crystal, since a real one's defects can outnumber so few carriers. At 600 K the coefficient can be tens of μV/K off, since the sums count no state over 18 kT from the Fermi level. At 300 K the gap is too wide for the sums to give them.", "A null Seebeck coefficient at one doping is where the Fermi level would lie over 0.5 eV beyond the gap, which wasn't calculated.", "The highest power factor is sought among the dopings of 10¹⁷ to 10²¹ per cm³ that give the coefficient the carriers' own sign, and leave the Fermi level within 0.5 eV of the gap. At 600 and 900 K it is still rising at one of those limits. At 600 and 900 K its coefficient is under 100 μV/K in size, so the carriers' own conduction of heat would leave a poor thermoelectric.", "The remaining notes are on the crystal's structure and ground state.", "The crystal's relaxation moved far from the starting structure."]}, "run_times": {"this_property": ["r²SCAN single point, 2 runs (8 atoms): 22 s (200 k-points) and 46 s (48 k-points) on 4 vCPUs.", "r²SCAN single point with band energies (8 atoms, 120 k-points, bands at 172 k-points): 19 s on 16 vCPUs (AMD EPYC).", "r²SCAN single point with band energies (8 atoms, 120 k-points, bands at 5 k-points): 25 s on 4 vCPUs (AMD EPYC).", "r²SCAN+SOC single point with band energies, 7 runs (8 atoms, 96 k-points): from 18 s (bands at 13 k-points) to 55 s (bands at 131 k-points) on 16 vCPUs (AMD EPYC), summing to 3.6 min.", "Gaussian-process model of a hybrid's correction to the bands, 3 runs: 1 to 2 s each on 4 vCPUs (AMD EPYC), summing to 5 s.", "HSE06+SOC single point with band energies, 2 runs (8 atoms, 3×3×3 k-mesh, light settings): 2.8 min (bands at 12 k-points) and 4.1 min (bands at 18 k-points) on 16 vCPUs (AMD EPYC).", "BoltzTraP2, band interpolation and Boltzmann transport (8 atoms, 10 bands, 324 irreducible k-points): 15 s on 4 vCPUs (AMD EPYC).", "BoltzTraP2, band interpolation and search for valleys (8 atoms, 10 bands, 324 irreducible k-points): 13 s on 4 vCPUs (AMD EPYC).", "Together these used 3.0 vCPU-hours."]}}